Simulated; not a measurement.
{"formula": "Ga3O3N", "space_group": "Pm", "property": "refractive index and optical absorption", "method": {"name": "r²SCAN by independent particles, moved to HSE06's gap, without excitons, local fields, phonons or spin–orbit coupling", "program": "dft", "known_error": "In our tests on 54 crystals with direct gaps over 1.2 eV, it missed the refractive index measured below the gap by 3% on average, while Abbe numbers were about a quarter too high, and absorption near the edge was often only half the measured."}, "notes": ["The onsets share the error of HSE06's gap. In our tests on 31 oxides and halides of Zn, Cd, Ga, In, Ge, Sn or Sb, HSE06's gap was nearly always narrower than the measured one, by 0.55 eV on average.", "The remaining notes are on the crystal's structure and ground state.", "The gap in r²SCAN is typically 20 to 30% too narrow, by our tests."], "caution": "The crystal's structure or ground state is in some doubt; see the notes after the results.", "structure": {"cell": {"a": 7.997, "b": 6.341, "c": 8.132, "beta": 119.36}, "sites": [["Ga", "1a", 0, 0, 0], ["Ga", "1a", 0.0713, 0, 0.6312], ["Ga", "1a", 0.4236, 0, 0.0553], ["Ga", "1b", 0.0693, 0.5, 0.6363], ["Ga", "1b", 0.4314, 0.5, 0.0562], ["Ga", "1b", 0.9988, 0.5, 0.9994], ["Ga", "2c", 0.2279, 0.2494, 0.3845], ["Ga", "2c", 0.5892, 0.2565, 0.814], ["Ga", "2c", 0.6665, 0.2565, 0.4621], ["O", "1a", 0.1624, 0, 0.8898], ["O", "1a", 0.5358, 0, 0.899], ["O", "1a", 0.8032, 0, 0.5138], ["O", "1b", 0.1658, 0.5, 0.8978], ["O", "2c", 0.158, 0.2482, 0.5826], ["O", "2c", 0.4946, 0.2449, 0.1962], ["O", "2c", 0.4975, 0.236, 0.5561], ["O", "2c", 0.8562, 0.2468, 0.8989], ["N", "1a", 0.1446, 0, 0.2557], ["N", "1b", 0.1533, 0.5, 0.2566], ["N", "1b", 0.5368, 0.5, 0.9005], ["N", "1b", 0.8054, 0.5, 0.5147]], "relaxed_in": "r²SCAN", "starting_structure": "a calculated one from the Alexandria database"}, "values": {"refractive_index_at_long_wavelengths": 1.87, "electronic_permittivity": 3.49, "refractive_index_at_589_nm": 1.91, "refractive_index_at_589_nm_by_polarisation": {"along a": 1.9, "perpendicular to the ab plane": 1.92, "along b": 1.93}, "birefringence_at_long_wavelengths": 0.034, "birefringence_at_589_nm": 0.026, "abbe_number": null, "onset_of_direct_absorption_at_1_per_μm_eV": 3.11, "onset_above_band_gap_eV": 0.55, "onset_of_direct_absorption_at_10_per_μm_eV": 4.72, "direct_absorption_at_589_nm_per_μm": 0, "efficiency_of_an_ideal_solar_cell_0.5_μm_thick_by_direct_absorption_percent": 3.2}, "ground_state": {"method": "r²SCAN", "program": "dft", "energy_above_hull_meV_per_atom": 71, "magnetic_order": "none"}, "notes_on_the_results": {"notes": ["Every transition is moved up by 0.96 eV, which makes the least direct gap 2.59 eV, as in HSE06. The band gap in HSE06 is 2.56 eV, and without phonons nothing is absorbed between the two.", "The transition across r²SCAN's least direct gap, at Γ, is weak: its Kane energy 2|p|²/m is 0.03 eV, as a mean over polarisations. The first transition at that point whose mean Kane energy is 1 eV or more lies 1.31 eV higher.", "Direct absorption that is under 1 per μm, but can still matter in a thick piece, begins at the least direct gap of 2.59 eV.", "Some polarisation reaches 1 per μm at 3.01 eV, and at 3.36 eV all of them do, a spread of 0.35 eV. The first polarisation lies nearly perpendicular to the ab plane and the last along b, 90° apart.", "The mean index rises by 0.0413 from 656 to 486 nm, for an Abbe number of 22.1, which doesn't count, since the crystal absorbs at or near those wavelengths.", "Sunlight (AM1.5G) offers 5.5 mA/cm² above the band gap of 2.56 eV, of which a film 500 nm thick on a mirror, with no reflection at its front, absorbs 1.6. With only the radiative loss of a perfect absorber with that gap, a film's efficiency would be 3.2%.", "The remaining notes are on the crystal's structure and ground state.", "Another structure of this formula, one from the Materials Project in space group R-3m, lies 22 meV per atom below the crystal."]}, "run_times": {"this_property": ["HSE06 single point with band energies (28 atoms, 36 k-points, bands at 6 k-points): 2.0 min on 16 vCPUs (Intel Xeon).", "r²SCAN single point with independent-particle optics (28 atoms, 48 k-points, 24-point k-mesh for the optics, 204 bands, k·p interpolation between the k-points): 3.2 min on 4 vCPUs (Intel Xeon).", "r²SCAN single point with independent-particle optics (28 atoms, 48 k-points, 1 k-point for the optics, 39 empty bands): 90 s on 4 vCPUs (Intel Xeon).", "Together these used 51 vCPU-minutes."]}}